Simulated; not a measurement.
{"formula": "Ga2Si2O7", "space_group": "P2_1/c", "property": "point defect", "of": {"defect": "Si on Ga's site"}, "method": {"name": "HSE06 supercell at one k-point, with the atoms held where r²SCAN left them after a search in PBEsol, and corrected for its size", "program": "VASP 6.6.1, with our DFT code for the band gap and the permittivities, and pydefect 0.10.1 for the correction"}, "notes": ["Charges from +1 to −1 were calculated, in a supercell of 88 atoms whose images lie 9.9 Å apart. There, at one mean-value k-point, away from Γ, VASP relaxed twelve defect structures with PBEsol, and then, with r²SCAN, the best at each charge that the defect held. A relaxation stops, often at its first step in the second functional, once it is predicted to gain under 4 meV more in the first or 8 meV in the second, and that gain is counted. One that runs out of steps may have up to 50 meV left. The size correction (after Kumagai and Oba) uses a static permittivity of 6.6 to 10.4 by axis.", "Only the nearest neighbours are listed, so longer bonds may be left out.", "The remaining notes are on the crystal's structure and ground state.", "The gap in r²SCAN is typically 20 to 30% too narrow, by our tests."], "caution": "Some of these results are doubtful; see the notes after them.", "values": {"host_band_gap_eV": 5.83, "stable_charges": [1, 0], "further_charges_may_be_stable": true, "transition_levels": [{"charges": "+1/0", "above_valence_band_eV": null, "below_conduction_band_eV": null}]}, "structure": {"cell": {"a": 4.74, "b": 9.414, "c": 5.525, "beta": 102.31}, "sites": [["Ga", "4e", 0.3486, 0.1823, 0.6462], ["Si", "4e", 0.152, 0.6014, 0.3321], ["O", "2a", 0, 0, 0], ["O", "4e", 0.1029, 0.2091, 0.3102], ["O", "4e", 0.2991, 0.5085, 0.1506], ["O", "4e", 0.4044, 0.7018, 0.502]], "relaxed_in": "r²SCAN", "starting_structure": "a calculated one from the Alexandria database"}, "ground_state": {"method": "r²SCAN", "program": "our DFT code", "energy_above_hull_meV_per_atom": 32, "magnetic_order": "none"}, "notes_on_the_results": {"notes": ["VASP then ran HSE06 on two of the defect's structures and on the perfect cell, with the atoms held. Those are the states that were stable in r²SCAN or might become so, and the hybrid hasn't tested any other charge. The valence-band top is the perfect cell's highest level, moved by r²SCAN's step from its k-point to the true top, and the gap of 5.8 eV is HSE06's by our DFT code.", "As the Fermi level rises through the gap, the defect's charge goes from +1 to 0. (+1/0) isn't settled: at a charge of 0, the study in r²SCAN, with self-interaction taken out, traps its electron, and the hybrid binds it less than that study does, and by under 0.6 eV if at all, on a structure from that study. It isn't known whether the defect can turn negative.", "Counting from the valence-band top, the study from r²SCAN's energies, in the same gap, has (+1/0) at 4.64 eV. That study's energy at a charge of 0 isn't plain r²SCAN's, whose self-interaction tends to spread a carrier. The trapped electron's energy is taken from its orbital, as calculated in the same structure without that carrier.", "At a charge of +1, it has 5 O at 1.64 to 1.91 Å, where Ga had 5 O at 1.81 to 2.05 Å.", "With self-interaction taken out, the study in r²SCAN traps an electron 1.19 eV from the conduction-band bottom, at a charge of 0. Methods can differ by half an eV or more on such a carrier, even on one structure.", "These further numbers aren't settled. A state at a charge of 0 isn't counted, since a carrier is bound less than in r²SCAN with its self-interaction taken out. If it is counted, then by HSE06's own states, at +1 and 0, (+1/0) lies 0.43 eV below the conduction-band bottom.", "No starting structure put a second electron into the first one's distortion, so a state with two may lie lower than any here, which would deepen its level or add one.", "HSE06 often makes so wide a gap too narrow, by a few tenths of an eV or, in the widest, by over 2 eV, so levels may lie further from one edge or both than is given, and one just inside the true gap may be missed.", "The remaining notes are on the crystal's structure and ground state.", "Learned potentials relaxed some other structures of this formula and put them higher, and DFT didn't calculate them, so one may still be lower."], "on_the_method": {"known_error": "This sort of defect wasn't checked systematically, but donors' levels deeper than 0.1 eV were 0.3 eV from measured ones on average, and anion vacancies' 0.5 eV."}}, "run_times": {"this_property": ["Our DFT code, r²SCAN single point (22 atoms, 40 k-points): 8 s on 4 vCPUs (Intel Xeon 6975P-C).", "Our DFT code, HSE06 single point with band energies (22 atoms, 24 k-points, bands at 3 k-points): 76 s on 16 vCPUs (AMD EPYC).", "Our DFT code, r²SCAN single point with band energies (22 atoms, 90 k-points, bands at 4 k-points): 5 s on 16 vCPUs (AMD EPYC).", "Our DFT code, r²SCAN DFPT Γ-point phonons, permittivity and Born charges with their ground state (22 atoms, 40 k-points, further k-points of its own for the field's response): 28 s on 16 vCPUs (AMD EPYC).", "pydefect, finite-size charge corrections, 19 runs: 2 to 4 s each on 4 vCPUs, summing to 46 s.", "Its runs, timed or not, include those on the perfect crystal, and the semilocal search for the defect's structures."]}}